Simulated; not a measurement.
{"formula": "SnGeS3", "space_group": "P2_1/c", "property": "relaxed structure and ground state", "method": {"name": "vdW-DF3-opt2", "program": "VASP 6.6.1", "in_general": "The crystal is relaxed with density functional theory in VASP, a plane-wave PAW code, using vdW-DF3-opt2, a nonlocal van der Waals functional, with spin. DFT starts from a learned potential's guess (PET-MAD or PET-OMat) where that lies near the starting structure, and from the starting structure too where the guess goes far. A few collinear magnetic orders are tried wherever a moment survives, and the relaxation keeps the starting symmetry unless such an order lowers it. All this is at 0 K, for perfectly ordered crystals, without zero-point energy, spin–orbit coupling or a Hubbard U. VASP gives the energies, forces and stresses, and our own optimiser moves the atoms and the cell, with the stress corrected for the finite cutoff."}, "structure": {"cell": {"a": 7.208, "b": 10.07, "c": 6.89, "beta": 105.08}, "sites": [["Sn", "4e", 0.1304, 0.0848, 0.2691], ["Ge", "4e", 0.3217, 0.7053, 0.4989], ["S", "4e", 0.0501, 0.6799, 0.9248], ["S", "4e", 0.2253, 0.4994, 0.408], ["S", "4e", 0.484, 0.2086, 0.6816]], "relaxed_in": "vdW-DF3-opt2", "starting_structure": "a measured one from the Crystallography Open Database", "before_relaxation": {"space_group": "P2_1/c", "cell": {"a": 7.27, "b": 10.197, "c": 6.846, "beta": 105.34}, "sites": [["Sn", "4e", 0.1247, 0.0815, 0.2738], ["Ge", "4e", 0.3189, 0.7084, 0.4967], ["S", "4e", 0.0519, 0.6783, 0.9191], ["S", "4e", 0.2241, 0.5054, 0.4132], ["S", "4e", 0.4874, 0.2158, 0.6856]]}}, "values": {"volume_Å3_per_atom": 24.15, "density_g_per_cm3": 3.95, "formation_energy_eV_per_atom": -0.433, "band_gap_eV": 1.25, "least_direct_gap_eV": 1.52, "magnetic_order": "none"}, "measured": ["Measured at an unlisted temperature: a = 7.270 Å, b = 10.197 Å, c = 6.846 Å and β = 105.34° (Sejkora et al., European Journal of Mineralogy, 2001; COD 9005509). The relaxed volume is 1.3% smaller. In the measured cell, the relaxed fractional coordinates put every atom within 0.08 Å of its measured place."], "notes_on_the_results": {"notes": ["Relaxed SnGeS₃: space group P2_1/c, 20 atoms in the primitive cell, 24.15 Å³ per atom, 3.95 g/cm³", "Neighbours: Sn has 5 S at 2.68 to 2.99 Å [2 more S at 3.46 to 3.52 Å]. Ge has 4 S (2 at 2.22, 1 at 2.27 and 1 at 2.28 Å) [GeS₄ tetrahedron, angles 102 to 120°]. S1 has 1 Ge at 2.22 Å and 3 Sn (1 at 2.86, 1 at 2.91 and 1 at 2.99 Å). S2 has 1 Ge at 2.22 Å and 2 Sn at 2.68 and 2.87 Å. S3 has 2 Ge at 2.27 and 2.28 Å (103° apart). The shortest Sn–Ge distance is 3.52 Å and Ge–Ge 3.56 Å.", "The strongest bonds, judged by their lengths, form layers, and the shortest contact between those is S–S at 3.44 Å.", "DFT ends in this structure both from the starting structure and from a learned potential's guess.", "Formation energy: −0.433 eV per atom, from white Sn (space group I4_1/amd; vdW-DF3-opt2 puts this form 13 meV per atom lower than grey Sn), Ge (space group Fd-3m) and orthorhombic S₈ (space group Fddd).", "Magnetism: no moments survive from a start with parallel spins.", "Band gap (vdW-DF3-opt2): 1.25 eV, indirect, from the zone-boundary point k = (0.5, 0, 0) to Γ. The least direct gap is 1.52 eV, at Γ. Here k is in the reciprocal axes of the conventional cell."]}, "run_times": {"this_calculation": ["VASP, vdW-DF3-opt2 single point, 2 runs (20 atoms, 12 k-points, spin-polarised, light settings): 67 to 94 s each on 32 vCPUs (AMD EPYC).", "The learned potential PET-OMat, finite-difference Hessian to precondition DFT's relaxation, 3 runs (20 atoms): 11 to 13 s each on 4 vCPUs (AMD EPYC), summing to 35 s.", "VASP, vdW-DF3-opt2 relaxation, 3 runs (20 atoms): from 4.3 min (8 k-points, 4 steps) to 8.9 min (12 k-points, 10 steps) on 32 vCPUs (AMD EPYC), summing to 18 min.", "VASP, vdW-DF3-opt2 single point with band energies (20 atoms, 20 k-points, bands at 99 k-points): 11 min on 32 vCPUs (AMD EPYC).", "Together these used 17 vCPU-hours."]}}